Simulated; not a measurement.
{"formula": "CaDyCuTe3", "space_group": "P2_1/m", "property": "refractive index and optical absorption", "method": {"name": "r²SCAN+rVV10 by independent particles, moved to HSE06's gap, without excitons, local fields, phonons or spin–orbit coupling", "program": "our DFT code", "known_error": "We have no test with 4f electrons held in the core, and in our tests on 54 other crystals with direct gaps over 1.2 eV, it missed the refractive index measured below the gap by 3% on average."}, "notes": ["If p, d or f levels of Te form a band edge, spin–orbit coupling mixes them, which can brighten a weak or forbidden transition, though not one that parity forbids, and can shrink the spread between polarisations. The 4f electrons of Dy are held in the core, so every transition from or to them is missing, and the real crystal can absorb light below these onsets.", "The onsets share the error of HSE06's gap. In our tests on 80 compounds of Cu or Ag, HSE06 missed the measured gap by 0.35 eV on average, and was usually too narrow.", "The remaining notes are on the crystal's structure and ground state.", "Dy is calculated as trivalent, with its 4f electrons held in the core, so their moment and levels are left out. Its PAW file is pslibrary's, regenerated with an added f projector that was set by agreement with VASP.", "r²SCAN+rVV10 puts Cu's and Ag's filled d levels too high, so such a compound's gap is typically 0.6 to 1.1 eV too narrow, and can close.", "With spin–orbit coupling a gap in r²SCAN+rVV10 is usually too narrow, so it needn't be nearer the real one than the gap without.", "The ground state's values with spin–orbit coupling are our DFT code's without it, plus the changes that VASP finds in r²SCAN, since our DFT code can't add it with our PAW files that hold 4f electrons in the core."], "caution": "Some of these results are doubtful; see the notes after them.", "values": {"refractive_index_at_long_wavelengths": 2.87, "electronic_permittivity": 8.23, "refractive_index_at_589_nm": 3.34, "refractive_index_at_589_nm_by_polarisation": {"at 28° from c": 3.13, "at 41° from a": 3.41, "along b": 3.47}, "birefringence_at_long_wavelengths": 0.123, "birefringence_at_589_nm": 0.338, "abbe_number": null, "onset_of_direct_absorption_at_1_per_μm_eV": 1.93, "onset_above_band_gap_eV": 0.89, "onset_of_direct_absorption_at_10_per_μm_eV": 2.67, "direct_absorption_at_589_nm_per_μm": 1.8, "efficiency_of_an_ideal_solar_cell_0.5_μm_thick_by_direct_absorption_percent": 14.8}, "structure": {"cell": {"a": 8.516, "b": 4.216, "c": 9.888, "beta": 102.63}, "sites": [["Ca", "2e", 0.1963, 0.25, 0.2735], ["Dy", "2e", 0.6778, 0.25, 0.1678], ["Cu", "2e", 0.0735, 0.25, 0.5792], ["Te", "2e", 0.0751, 0.25, 0.8495], ["Te", "2e", 0.5837, 0.25, 0.844], ["Te", "2e", 0.756, 0.25, 0.4791]], "relaxed_in": "r²SCAN+rVV10", "starting_structure": "a calculated one from the Alexandria database"}, "ground_state": {"method": "r²SCAN+rVV10", "program": "our DFT code", "energy_above_hull_meV_per_atom": 17, "magnetic_order_without_4f_moments": "none"}, "notes_on_the_results": {"notes": ["Every transition is moved up by 0.45 eV, which makes the least direct gap 1.05 eV, as in HSE06. That is also its band gap, to within 0.02 eV.", "The transition across r²SCAN+rVV10's least direct gap, at Γ, is forbidden or nearly so: its Kane energy 2|p|²/m is under 0.01 eV. The first transition at that point whose mean Kane energy is 1 eV or more lies 1.26 eV higher.", "Direct absorption that is under 1 per μm, but can still matter in a thick piece, begins at the least direct gap of 1.05 eV.", "Some polarisation reaches 1 per μm at 1.50 eV, and at 1.98 eV all of them do, a spread of 0.48 eV. The first polarisation lies along b and the last at 26° from a, 90° apart. In between, the strongest absorption falls back to 1.0 per μm, at 1.61 eV.", "Up to 8 eV, the mean ε₂, smoothed by 0.1 eV, has peaks of 10 at 3.0 eV and 9.6 at 4.9 eV.", "Light of 589 nm lies above the direct gap, so the index there is the real part of a complex one, which we haven't tested and which can change fast with the wavelength. The mean index rises by 0.5680 from 656 to 486 nm, for an Abbe number of 4.1, which doesn't count, since the crystal absorbs at or near those wavelengths.", "Sunlight (AM1.5G) offers 46.2 mA/cm² above the band gap of 1.04 eV, of which a film 500 nm thick on a mirror, with no reflection at its front, absorbs 22.1. With only the radiative loss of a perfect absorber with that gap, a film's efficiency would be 14.8%.", "Spin–orbit coupling, which is left out, narrows the least direct gap by an estimated 0.10 eV, and may move the onsets by as much.", "The remaining notes are on the crystal's structure and ground state.", "The ground state's band edges weren't searched for again with spin–orbit coupling, so its gap with that may be too wide."]}, "run_times": {"this_property": ["Our DFT code, HSE06 single point with band energies (12 atoms, 48 k-points, bands at 3 k-points): 4.1 min on 16 vCPUs (Intel Xeon).", "Our DFT code, HSE06 single point (12 atoms, 48 k-points): 1.9 min on 16 vCPUs (AMD EPYC).", "Our DFT code, r²SCAN+rVV10 single point with independent-particle optics (12 atoms, 100 k-points, 50-point k-mesh for the optics, 170 bands, k·p interpolation between the k-points): 52 s on 16 vCPUs (Intel Xeon).", "Our DFT code, r²SCAN+rVV10 single point with independent-particle optics (12 atoms, 100 k-points, 1 k-point for the optics, 40 empty bands): 21 s on 16 vCPUs (Intel Xeon).", "Together these used 1.9 vCPU-hours."]}}